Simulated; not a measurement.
{"formula": "Ho3Ga5O12", "space_group": "Ia-3d", "property": "lattice thermal conductivity", "of": {"temperature_K": 300}, "method": {"name": "the phonons' Boltzmann equation with three-phonon, four-phonon and isotope scattering, and wave-like tunnelling between branches, on forces from r²SCAN", "program": "Our DFT code, phono3py 4.13 and FourPhonon 1.3, with our own scripts for the force constants and the isotopes' scattering", "known_error": "In our test of r²SCAN near 300 K on 44 crystals that are bonded in three dimensions, it lay typically 13% above single crystals' measured values and 50% above polycrystals', and one in ten was off by a factor of 2. Our tests used an earlier version of our scripts."}, "notes": ["The conductivity is a mean over directions, for the perfect lattice as it is at 0 K, whether or not that survives to this temperature.", "The force constants were fitted to the forces in 18 randomly displaced supercells, with Born charges found by perturbation theory in our DFT code with r²SCAN.", "The strongest bonds set the cubic forces' share, which says little of a loosely held atom.", "The carriers' medians are weighted by the heat that each mode carries, and that of the free path needn't be the product of the other two. These medians follow whichever modes still carry the heat, so more scattering can raise them.", "Branches are counted from the lowest at each wavevector.", "The phonons' mesh has 125 wavevectors, and a listed mode's share of the heat is that of all its equivalent wavevectors together. The modes nearest Γ also stand for the longer waves that the mesh misses, so their shares, and those of the lowest frequencies, depend on the mesh.", "Tunnelling between branches is in the conductivity, and is left out of the shares of the heat and of the medians.", "The 4f levels of Ho, which scatter phonons and hold heat in a real crystal, are left out.", "An element's sites are numbered in the order in which the structure lists them.", "Wavevectors q are in the reciprocal axes of the conventional cell.", "Our tests of these vibrations against measurement had no crystal with a partly filled 4f shell in the core.", "The remaining notes are on the crystal's structure and ground state.", "Ho is calculated as trivalent, with its 4f electrons held in the core, so their moment and levels are left out. Its PAW file is pslibrary's, regenerated with an added f projector that was set by agreement with VASP.", "The gap in r²SCAN is usually too narrow, but the 4f levels that are left out, above all Pr's and Tb's, can really lie inside a wide gap, and make the real one narrower still."], "structure": {"cell": {"a": 12.233}, "sites": [["Ho", "24c", 0.125, 0, 0.25], ["Ga", "16a", 0, 0, 0], ["Ga", "24d", 0.375, 0, 0.25], ["O", "96h", 0.0272, 0.0561, 0.6501]], "relaxed_in": "r²SCAN", "starting_structure": "a measured one from the Crystallography Open Database"}, "values": {"conductivity_W_per_m_K": 6.6, "isotopically_pure_conductivity_W_per_m_K": 6.6, "conductivity_in_100_nm_grains_W_per_m_K": 3.2, "frequency_below_which_heat_is_carried_in_100_nm_grains_cm-1": {"50%": 56, "90%": 172}, "percent_of_heat_by_the_lowest_three_branches_in_100_nm_grains": 65, "lattice_thermal_diffusivity_mm2_per_s": 2.4, "isochoric_heat_capacity_MJ_per_m3_K": 2.76, "heat_carriers": {"median_free_path_nm": 160, "median_speed_km_per_s": 3.3, "median_lifetime_ps": 35, "percent_of_heat_capacity_that_carries_half_the_heat": 0.21}, "frequency_below_which_heat_is_carried_cm-1": {"50%": 46, "90%": 86}, "percent_of_heat_by_frequency_cm-1": {"0 to 40": 36, "40 to 60": 41, "60 to 80": 9, "80 to 100": 5, "100 to 120": 1, "120 to 140": 2, "140 to 160": 1, "over 160": 5}, "percent_of_heat_by_branch": {"1": 23, "2": 38, "3": 24, "4": 1, "5": 3, "6": 1, "7 to 240": 10}, "modes_that_carry_the_most_heat": [{"branch": 2, "at": "q = (1/5, 1/5, 0)", "equivalent_wavevectors": 12, "frequency_cm-1": 27, "speed_km_per_s": 3.4, "lifetime_ps": 120, "percent_of_heat": 20.1}, {"branch": 3, "at": "q = (1/5, 1/5, 0)", "equivalent_wavevectors": 12, "frequency_cm-1": 49, "speed_km_per_s": 6.1, "lifetime_ps": 39, "percent_of_heat": 19.6}, {"branch": 1, "at": "q = (1/5, 1/5, 0)", "equivalent_wavevectors": 12, "frequency_cm-1": 26, "speed_km_per_s": 3.3, "lifetime_ps": 58, "percent_of_heat": 8.6}, {"branch": 2, "at": "q = (2/5, 1/5, 1/5)", "equivalent_wavevectors": 24, "frequency_cm-1": 45, "speed_km_per_s": 3.1, "lifetime_ps": 33, "percent_of_heat": 6.5}, {"branch": 1, "at": "q = (2/5, 1/5, 1/5)", "equivalent_wavevectors": 24, "frequency_cm-1": 45, "speed_km_per_s": 3.1, "lifetime_ps": 25, "percent_of_heat": 5.0}, {"branch": 1, "at": "q = (2/5, 0, 0)", "equivalent_wavevectors": 6, "frequency_cm-1": 38, "speed_km_per_s": 3.2, "lifetime_ps": 64, "percent_of_heat": 3.8}, {"branch": 2, "at": "q = (2/5, 0, 0)", "equivalent_wavevectors": 6, "frequency_cm-1": 38, "speed_km_per_s": 3.2, "lifetime_ps": 64, "percent_of_heat": 3.8}, {"branch": 2, "at": "q = (3/5, 1/5, 0)", "equivalent_wavevectors": 24, "frequency_cm-1": 57, "speed_km_per_s": 2.8, "lifetime_ps": 24, "percent_of_heat": 3.4}], "heat_capacity_weighted_anharmonic_linewidth_percent_of_frequency": 1.9, "cubic_forces_at_classical_thermal_displacements_percent_of_harmonic": 15, "four_phonon_percent_of_heat_carrying_phonons_scattering": 3, "tunnelling_percent_of_conductivity": 13}, "measured": ["Measured: thermal conductivity 6.5 W/(m K) (300 K).", "Measured: thermal conductivity 6.5 W/(m K) (garnet, single crystal, 300 K)."], "ground_state": {"method": "r²SCAN", "program": "our DFT code", "energy_above_hull_meV_per_atom": 0, "magnetic_order_without_4f_moments": "none"}, "notes_on_the_results": {"notes": ["The isotopes' scattering is by Tamura's formula, with each atom's density of modes from our own sum over 4,166 wavevectors, in place of phono3py's widths. The Boltzmann equation's time includes two further solutions that were made as checks.", "The conductivity may not be converged, since in the relaxation-time approximation it changes by 11% between a coarser mesh of phonons and this one.", "The conductivity would be 3% higher without four-phonon scattering, and unchanged in the relaxation-time approximation.", "Our own correction for the longest sound waves, which phono3py's mesh samples poorly, gives 21% of the conductivity.", "The grains' walls are taken to scatter every phonon. The conductivity in grains includes 0.84 W/(m K) of tunnelling, which was calculated again with the walls' scattering added to the modes' widths.", "Tunnelling isn't calculated again for the mean values without four-phonon scattering and with one isotope of each element, but is held at 0.85 W/(m K).", "By the fitted force constants, the lowest optical mode at Γ is 84 cm⁻¹, with 83% of its kinetic energy on Ho and 11% on Ga (10% on Ga1); and the lowest mode of the waves that double the cell, at N, is 62 cm⁻¹, moving the atoms mostly across the wavevector, with 57% of its kinetic energy on Ho, 28% on Ga (17% on Ga2 and 12% on Ga1) and 15% on O. A mode can be low because its atoms are heavy, so these shares needn't show which atom is held most loosely.", "A separate calculation of its harmonic spectrum, by frozen waves, found no imaginary mode at its own wavevectors."]}, "run_times": {"this_property": ["Drawing of randomly displaced supercells: 5 s on 4 vCPUs (AMD EPYC).", "Our DFT code, r²SCAN single point, 22 runs: from 28 s (320 atoms, 1 k-point) to 2.1 min (400 atoms, 2 k-points) on 16 vCPUs, summing to 23 min.", "Our DFT code, r²SCAN DFPT permittivity and Born charges with their ground state (80 atoms, 3×3×3 k-mesh): 5.7 min on 16 vCPUs (AMD EPYC).", "phono3py and FourPhonon, phonon Boltzmann transport with three-phonon scattering and randomly sampled four-phonon processes, after a fit of force constants to given forces (80 atoms, 125 three-phonon q-points): 16 min on 32 vCPUs (AMD EPYC).", "Together these used 17 vCPU-hours."]}}